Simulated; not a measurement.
{"formula": "NiP4", "space_group": "P2_1/c", "property": "Bader charges", "method": {"name": "r²SCAN, with Bader's analysis of the density", "program": "our DFT code", "known_error": "In our tests on over 100 crystals, our DFT code's and VASP's mean charges of an element differed by 0.01 e in the median, and by about 0.3 e at most, in perchlorates, where our DFT code's match a calculation with all the electrons."}, "notes": ["A Bader charge is not an oxidation state: in a salt it's usually smaller, and in an alloy it also counts how the atoms share the space.", "Our own script averages the atoms' charges, and gives any maximum of the density on a bond between two like atoms of a non-metal or metalloid to those atoms.", "Electrons between the atoms, as in an electride, count as an atom's unless the density has a maximum there."], "caution": "The crystal's structure or ground state is in some doubt; see the notes after the results.", "structure": {"cell": {"a": 4.788, "b": 4.749, "c": 6.731, "beta": 99.81}, "sites": [["Ni", "2a", 0, 0, 0], ["P", "4e", 0.214, 0.1901, 0.7505], ["P", "4e", 0.3802, 0.6523, 0.0807]], "relaxed_in": "r²SCAN", "starting_structure": "a calculated one from the Alexandria database"}, "values": {"mean_charges_e": {"Ni": 0.27, "P": -0.07}, "mean_basin_volumes_Å3": {"Ni": 11.2, "P": 16.1}}, "ground_state": {"method": "r²SCAN", "program": "our DFT code", "energy_above_hull_meV_per_atom": 42, "magnetic_order": "none"}, "notes_on_the_results": {"notes": ["The remaining notes are on the crystal's structure and ground state.", "Learned potentials relaxed some other structures of this formula and put them higher, and DFT didn't calculate them, so one may still be lower."]}, "run_times": {"this_property": ["Our DFT code, r²SCAN single point with Bader charges (10 atoms, 616 k-points): 14 s on 16 vCPUs (AMD EPYC)."]}}